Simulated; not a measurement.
{"formula": "ThCu2In", "space_group": "P6_3/mmc", "property": "electric field gradients and quadrupole couplings", "method": {"name": "r²SCAN", "program": "dft", "known_error": "In our tests on 74 crystals, 83 quadrupole couplings of various elements lay typically 10% from the measured ones, and within 25% four times in five, though small ones can be far off."}, "notes": ["The gradients are for atoms at rest. Vzz is the tensor's principal value of largest size. A coupling is the size of eQVzz/h, for the isotope's tabulated quadrupole moment Q (Stone, IAEA, INDC(NDS)-0833, 2021).", "Spin–orbit coupling is left out, which can move the gradients at and beside Th and In. In our tests it moved some heavy elements' by next to nothing, and Bi's in Bi₂Se₃ by over half.", "We haven't compared a gradient at Th with measurement, so the known error doesn't cover it."], "caution": "Some of these results are doubtful; see the notes after them.", "values": {"sites": {"Th": {"Vzz_1e21_V_per_m2": 8.69, "asymmetry": 0.0, "isotope": "229Th", "quadrupole_coupling_size_MHz": 654, "highest_NQR_line_MHz": 196}, "Cu": {"Vzz_1e21_V_per_m2": -1.28, "asymmetry": 0.0, "Vzz_axis": "along c (towards a neighbouring Cu)", "isotope": "63Cu", "quadrupole_coupling_size_MHz": 6.83, "highest_NQR_line_MHz": 3.41}, "In": {"Vzz_1e21_V_per_m2": 9.42, "asymmetry": 0.0, "isotope": "115In", "quadrupole_coupling_size_MHz": 176, "highest_NQR_line_MHz": 29.3}}}, "structure": {"cell": {"a": 4.62, "c": 8.62}, "sites": [["Th", "2c", "1/3", "2/3", 0.25], ["Cu", "4f", "1/3", "2/3", 0.5979], ["In", "2a", 0, 0, 0]], "relaxed_in": "r²SCAN", "starting_structure": "a calculated one from the Open Quantum Materials Database"}, "ground_state": {"method": "r²SCAN", "program": "dft", "energy_above_hull_meV_per_atom": 12, "magnetic_order": "none"}, "notes_on_the_results": {"notes": ["By Löwdin's projections, Cu's d orbitals hold 9.68 electrons, and dxy + dx²−y² − (dxz + dyz)/2 − dz² is +0.01, with z along the axis of Vzz. These counts move charge from anions to cations, so they compare only between sites with like neighbours, and to about 0.03 electron. A positive imbalance makes Vzz more positive, but uneven p orbitals, which aren't counted, often outweigh it.", "At Th and In, a coarser mesh of k-points may change the gradient by up to a quarter, or by 0.04 × 10²¹ V/m² where it is small.", "The remaining notes are on the crystal's structure and ground state.", "Learned potentials relaxed some other structures of this formula and put them higher, and DFT didn't calculate them, so one may still be lower."]}, "run_times": {"this_property": ["r²SCAN single point with electric field gradients (8 atoms, 3,000 k-points): 7 s on 16 vCPUs (AMD EPYC).", "r²SCAN single point with electric field gradients (8 atoms, 1,568 k-points): 41 s on 4 vCPUs (Intel Xeon).", "r²SCAN single point (8 atoms, 726 k-points): 32 s on 4 vCPUs (Intel Xeon).", "Together these used 6.7 vCPU-minutes."]}}